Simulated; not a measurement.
{"formula": "YFeSi3", "space_group": "Cmmm", "property": "relaxed structure and formation energy", "method": {"name": "r²SCAN", "program": "dft", "known_error": "On magnetic metals in our tests, it missed measured formation enthalpies by 0.08 eV per atom and volumes by 2% on average. Its competing phases and elements may have used any of our builds. Put on one zero, their energies agreed within 0.13 meV per atom in nine of ten, but about one magnetic run in fifty ended in another state."}, "notes": ["A learned potential took the relaxation's first steps, and DFT finished it. No distortion of lower symmetry was looked for, except any that an order of spins or orbitals brings, so the crystal may be unstable against one.", "The hull is built from a list of measured and predicted phases of these elements, in the same method. Most of those were relaxed by a learned potential and then loosely by DFT, which in a few left the potential's cell as it was.", "In our tests the cohesive energies of 22 transition metals missed by 0.4 eV per atom on average, and a compound carries its elements' errors in proportion.", "The states at the Fermi level are averaged over about 0.1 eV.", "A label such as Si1 counts that element's sites, in the structure's order.", "The formation energy is relative to hcp Y (ferromagnetic in r²SCAN, unlike the real metal; the moments lower that metal by about 40 meV per Y atom), ferromagnetic bcc Fe and diamond Si.", "r²SCAN puts the magnetic metals Cr, Fe and Co too low in energy beside many of their compounds, so one that has been made can seem unstable, most of all where that element is among its competing phases. In our tests, the formation energies of CoSb, Co₂P, Zr₂Co, HfCo₂, FeGe, FeSi and Cr₃Si lay about 0.1 to 0.2 eV per atom above measured ones, but those of Pt's alloys with Cr or Fe (CrPt₃, FePt, FePt₃ and Fe₃Pt) lay about as far below.", "r²SCAN can give a metal moments that are too large, or that the real one lacks, and can choose the wrong order."], "caution": "Some of these results are doubtful; see the notes after them.", "structure": {"cell": {"a": 3.979, "b": 21.011, "c": 4.012}, "sites": [["Y", "4i", 0, 0.1695, 0], ["Fe", "4j", 0, 0.3926, 0.5], ["Si", "4i", 0, 0.4429, 0], ["Si", "4j", 0, 0.0573, 0.5], ["Si", "4j", 0, 0.2846, 0.5]], "relaxed_in": "r²SCAN", "before_relaxation": {"source": "a calculated one from the Open Quantum Materials Database", "space_group": "Cmmm", "cell": {"a": 3.958, "b": 21.031, "c": 3.996}, "sites": [["Y", "4i", 0, 0.1696, 0], ["Fe", "4j", 0, 0.3923, 0.5], ["Si", "4i", 0, 0.443, 0], ["Si", "4j", 0, 0.0571, 0.5], ["Si", "4j", 0, 0.2852, 0.5]]}}, "values": {"formation_energy_eV_per_atom": -0.454, "energy_above_hull_meV_per_atom": 80, "cohesive_energy_eV_per_atom": 5.01, "band_gap_eV": 0.0, "states_at_fermi_level_per_eV_per_atom": 0.4, "unenhanced_sommerfeld_coefficient_mJ_per_K2_per_mol_of_atoms": 0.95, "density_g_per_cm3": 4.54, "volume_Å3_per_atom": 16.77, "magnetic_order": "antiferromagnetic", "kind_of_order_is_decided_in_this_method": true, "net_moment_μB_per_formula_unit": 0.0, "dimensions_of_bonding": 3, "is_polar": false, "nearest_neighbours_Å": {"Fe–Si": 2.25, "Y–Si": 2.99}, "neighbours": {"Y": "10 Si at 2.99 to 3.14 Å and 4 Fe at 3.11 Å", "Fe": "5 Si (2 at 2.25 and 3 at 2.27 Å) and 4 Y at 3.11 Å", "Si1": "2 Fe at 2.27 Å, 1 Si at 2.40 Å and 2 Y at 3.09 Å [4 more Si at 2.83 Å]", "Si2": "2 Fe at 2.25 Å, 1 Si at 2.41 Å and 2 Y at 3.10 Å [4 more Si at 2.83 Å]", "Si3": "1 Fe at 2.27 Å, 2 Si at 2.46 Å and 6 Y (4 at 2.99 and 2 at 3.14 Å)"}, "shortest_distances_of_other_pairs_Å": {"Y–Y": 3.92, "Fe–Fe": 3.98}, "lowest_mixture_of_other_formulas": [{"formula": "FeSi2", "space_group": "Cmce", "share_of_atoms": 0.36, "formation_energy_eV_per_atom": -0.284, "structure_is_from": "the Materials Project"}, {"formula": "Y3Si5", "space_group": "P-62c", "share_of_atoms": 0.32, "formation_energy_eV_per_atom": -0.725, "structure_is_from": "our own calculations"}, {"formula": "YFeSi2", "space_group": "P2_1/m", "share_of_atoms": 0.32, "formation_energy_eV_per_atom": -0.625, "structure_is_by_analogy": true}], "energy_above_that_mixture_meV_per_atom": 80}, "notes_on_the_results": {"notes": ["Another structure of this formula, one from Alexandria in space group I4mm, lies 28 meV per atom below the crystal. That structure has a formation energy of −0.483 eV per atom and 15.7 Å³ per atom, and is listed with 5 atoms in its primitive cell. On its own mesh of k-points, that structure's gap is zero in r²SCAN.", "The relaxed crystal is itself among the listed phases, one built by analogy.", "Against the structure on which the magnetic orders were first compared, the lowest one's relaxation strains the crystal by up to 1.1%."]}, "run_times": {"relaxation_and_ground_state": ["The learned potential PET-OMat, first guess at the structure, which DFT may not use (10 atoms): 6 s on 4 vCPUs (AMD EPYC).", "r²SCAN single point, 6 runs (10 atoms): from 9 s (280 k-points, light settings) to 53 s (280 k-points, spin-polarised, light settings) on 4 vCPUs (Intel Xeon), summing to 2.6 min.", "r²SCAN single point, 19 runs (spin-polarised): from 6 s (20 atoms, 140 k-points, light settings) to 46 s (20 atoms, 320 k-points) on 16 vCPUs, summing to 5.6 min.", "r²SCAN relaxation, 6 runs: from 9 s (10 atoms, 240 k-points, 7 steps) to 39 s (20 atoms, 120 k-points, spin-polarised, 7 steps) on 16 vCPUs (Intel Xeon), summing to 2.5 min.", "r²SCAN single point with band energies (20 atoms, 320 k-points, bands at 123 k-points, spin-polarised): 37 s on 16 vCPUs (AMD EPYC).", "Together these used 2.5 vCPU-hours."]}}